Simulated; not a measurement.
{"formula": "Ba3YIr2O9", "space_group": "P6_3/mmc", "property": "vacancy", "of": {"defect": "Y vacancy", "charge": 0}, "method": {"name": "r²SCAN supercell, relaxed in a fixed cell", "program": "dft", "known_error": "In 25 pure metals the vacancy's energy was 0.3 eV from the measured one on average and up to 1.1 eV off; no alloy or metallic compound was checked, and of magnetic compounds only two oxides, whose O vacancies were 0.3 and 0.9 eV too high."}, "notes": ["It is in a ferromagnetic supercell of 90 atoms that repeats every 10.2 Å.", "In the compound the chemical potential of Y is at most its element's, and wherever it is lower, the vacancy costs less by as much.", "The values leave out spin–orbit coupling.", "The remaining notes are on the crystal's structure and ground state.", "Without a U, r²SCAN can turn an insulating oxide or halide with moments into a metal.", "r²SCAN can give a metal moments that are too large, or that the real one lacks, and can choose the wrong order."], "caution": "The crystal's structure or ground state is in some doubt; see the notes after the results.", "structure": {"cell": {"a": 5.885, "c": 14.542}, "sites": [["Ba", "2b", 0, 0, 0.25], ["Ba", "4f", "1/3", "2/3", 0.0926], ["Y", "2a", 0, 0, 0], ["Ir", "4f", "1/3", "2/3", 0.6648], ["O", "6h", 0.5086, 0.0172, 0.25], ["O", "12k", 0.1766, 0.3532, 0.5873]], "relaxed_in": "r²SCAN", "starting_structure": "a calculated one from the Materials Project"}, "values": {"formation_energy_with_its_atom_put_in_its_element_eV": 9.38, "the_same_with_no_atom_moved_eV": 10.79, "element_as": "hcp Y (space group P6_3/mmc, ferromagnetic in r²SCAN, unlike the real metal; the moments lower that metal by about 40 meV per Y atom)", "change_of_net_moment_muB": 0.9}, "ground_state": {"method": "r²SCAN", "program": "dft", "energy_above_hull_meV_per_atom": 0, "magnetic_order": "ferromagnetic", "kind_of_order_is_decided_in_this_method": false}, "notes_on_the_results": {"notes": ["Relaxing moves the nearest atoms: 6 O by 0.09 Å outwards.", "A learned potential (PET-OMat) gave DFT its first guess, and found no other low minimum by pushing the atoms around this vacancy.", "The remaining notes are on the crystal's structure and ground state.", "The magnetic order is undecided, since the lowest states are too close to rank with confidence.", "Spin–orbit coupling takes the ground state's density of states at the Fermi level from 0.29 to 0.36 per eV per atom."]}, "run_times": {"this_property": ["The learned potential PET-OMat, relaxations of a supercell with a vacancy (89 atoms, 1 defect position): 70 s on 16 vCPUs (AMD EPYC).", "r²SCAN relaxation in a fixed cell, 3 runs (18 k-points, spin-polarised): from 90 s (90 atoms, 5 steps) to 2.4 min (89 atoms, 6 steps) on 16 vCPUs (AMD EPYC), summing to 5.4 min.", "r²SCAN single point, 3 runs (spin-polarised): from 40 s (89 atoms, 18 k-points) to 2.8 min (89 atoms, 144 k-points) on 16 vCPUs (AMD EPYC), summing to 4.1 min.", "r²SCAN single point, 2 runs (30 atoms, 54 k-points, spin-polarised): 45 to 50 s each on 4 vCPUs (AMD EPYC).", "Together these used 3.0 vCPU-hours.", "Its runs, timed or not, include those on the perfect crystal, but not any shared ones behind its element's energy."]}}